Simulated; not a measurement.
{"material": "amorphous C₆₂Si₃₈ at 2.567 g/cm³", "nominal_atomic_percent": {"C": 62.0, "Si": 38.0}, "how_its_cells_were_made": "Learned potentials (NEPs) cooled 6 melts of about 100 atoms (starting temperature 3700 to 4200 K) at 8.1 to 34 K/ps, at the stated density. Of several coolings of each, the amorphous one of lowest energy was annealed by the learned potential PET-MAD. The amorphous ones were 4 from NEP89 and 1 from the NEP fitted to PBEsol. VASP, in r²SCAN+rVV10 without spin, then relaxed each glass's atoms at 0 K. Springs hindered gas molecules from forming while it was hot. The density is an input. So fast a quench leaves far more dangling bonds than a real film has, and the composition may really crystallise or unmix.", "remarks": ["Some of these results are doubtful; see the notes after them."], "cell": "Number 4 of 5. One cell's values scatter about the glass's.", "atoms_in_the_cell": {"C": 62, "Si": 38}, "structure": {"method": "A learned potential's quench, last relaxed in r²SCAN+rVV10 by our DFT code.", "cubic_cell_side_angstrom": 10.544, "positions_angstrom": {"C": [[2.16, 8.25, 0.23], [3.93, 6.64, 7.86], [8.5, 0.07, 9.18], [4.7, 8.85, 6.48], [3.77, 4.35, 2.97], [10.45, 10.11, 7.86], [2.76, 1.2, 6.24], [5.69, 6.52, 2.18], [2.45, 6.48, 5.15], [6.21, 3.27, 1.71], [4.61, 7.09, 3.1], [4.12, 3.35, 10.22], [5.87, 0.76, 10.38], [8.62, 5.23, 1.86], [8.17, 10.17, 6.81], [1.19, 5.9, 8.9], [1.73, 0.05, 0.63], [4.34, 8.87, 1.3], [5.22, 5.93, 7.23], [6.53, 3.3, 8.88], [1.09, 5.27, 1.11], [9.53, 5.71, 6.02], [7.85, 8.05, 3.13], [9.78, 7.5, 0.17], [1.42, 9.29, 0.9], [9.88, 0.24, 9.0], [9.43, 10.04, 2.44], [7.41, 2.2, 6.76], [3.4, 1.39, 2.27], [10.06, 3.44, 4.05], [1.13, 2.88, 9.47], [8.73, 2.29, 0.18], [7.33, 8.94, 2.12], [2.71, 1.6, 7.49], [5.31, 2.14, 4.65], [2.18, 2.26, 1.62], [1.63, 8.78, 6.78], [0.82, 8.68, 5.62], [6.17, 2.32, 7.66], [3.16, 9.05, 3.66], [10.08, 9.19, 5.56], [3.52, 8.22, 0.17], [7.62, 10.33, 8.1], [0.2, 7.51, 3.07], [9.47, 2.5, 3.15], [1.0, 1.24, 1.19], [6.23, 7.67, 9.88], [4.0, 8.28, 2.71], [2.87, 0.6, 5.14], [4.18, 4.63, 9.73], [0.73, 4.07, 6.73], [4.48, 9.57, 7.97], [8.08, 10.07, 1.77], [8.56, 2.83, 7.16], [1.27, 9.65, 7.81], [5.05, 5.05, 5.95], [0.59, 4.37, 3.74], [5.69, 0.74, 4.86], [9.36, 4.81, 9.34], [2.87, 0.48, 10.26], [6.97, 6.31, 9.74], [9.55, 9.81, 6.74]], "Si": [[10.35, 8.63, 1.53], [10.32, 5.42, 7.78], [8.37, 3.3, 9.04], [4.53, 7.95, 9.14], [3.14, 7.66, 6.55], [0.53, 4.51, 10.04], [4.31, 0.21, 0.88], [10.45, 1.64, 10.21], [7.85, 6.24, 5.31], [5.39, 3.24, 6.08], [10.4, 5.73, 2.42], [8.63, 6.03, 0.04], [4.65, 2.64, 3.03], [6.02, 8.09, 1.12], [5.84, 0.4, 8.46], [1.96, 4.05, 2.32], [2.34, 0.26, 3.44], [1.93, 3.24, 7.81], [5.88, 5.06, 8.87], [5.79, 2.62, 10.5], [7.36, 0.74, 5.51], [8.27, 3.29, 1.82], [2.81, 10.5, 8.47], [0.95, 5.33, 5.37], [0.96, 6.9, 10.37], [4.35, 9.97, 5.0], [10.53, 0.96, 2.72], [9.65, 3.69, 5.95], [2.62, 2.35, 10.39], [2.9, 5.31, 8.57], [9.4, 8.72, 3.83], [1.69, 7.89, 4.17], [7.74, 0.6, 0.27], [7.63, 7.76, 8.65], [6.26, 7.48, 6.66], [5.14, 4.81, 1.75], [7.47, 6.27, 2.97], [4.01, 5.71, 4.38]]}}, "density": {"method": "It's an input.", "g_per_cm3": 2.57}, "pressure": {"method": "The static pressure at that density, in r²SCAN+rVV10 by our DFT code.", "known_error": "It was within 1.5 GPa of VASP's in 19 films. It depends on the quench, and isn't a prediction of a deposited film's stress.", "gpa": -4.8}, "thermal_conductivity": {"method": "Calculated by the harmonic theory of Allen and Feldman, in r²SCAN+rVV10 without spin, by our plane-wave PAW DFT code. That relaxed the cell's atoms again at its volume, to 0.003 eV/Å, and found its force constants by perturbation theory, at 500 eV and the k-point (¼, ¼, ¼). They were interpolated to 4×4×4 wavevectors. The long-ranged forces of the Born charges are left out in this cell, where the filled and empty levels at that k-point, which may be a defect's, lie within 0.5 eV, and the levels there are smeared by 0.05 eV. A mode's diffusivity sums its couplings to the others by the heat flux, and we gave that sum's delta function a Gaussian's standard deviation of 1.8 meV, which is four spacings of the lower half of the modes. The modes have Bose–Einstein statistics, and the structure is frozen at every temperature. Anharmonicity, the long free paths of sound waves, any electrons' heat and a film's interfaces are left out.", "known_error": "It failed its check, and can read far too low. For 17 films of silicon nitride, silicon and carbon at room temperature, it gave a median 0.7 of the measured value, and 0.4 to 1.0 for eight in ten. It told them apart no better than one constant does. Hydrogenated silicon came out at a third of the measured value, and a bulk diamond-like carbon at under a tenth. Three carbon films read 0.8 to 1.5 at room temperature, and 0.4 to 0.9 at 100 K.", "cautions": ["Some of these results are doubtful; see the notes after them."], "at_300_k_w_per_m_k": 1.11, "along_x_y_and_z_at_300_k_w_per_m_k": [1.17, 1.08, 1.08], "by_temperature_w_per_m_k": {"100 K": 0.432, "150 K": 0.698, "200 K": 0.889, "250 K": 1.02, "300 K": 1.11, "400 K": 1.22, "500 K": 1.28, "600 K": 1.31}, "notes_on_the_results": {"cautions": ["In this cell, halving or doubling the Gaussian changes the value at 100 K by 17%."]}}, "notes_on_the_results": {"remarks": ["1 of the 6 melts ended with crystallites or stacked layers, and is left out."]}, "run_times": ["r²SCAN+rVV10 relaxation, perturbation theory and Allen–Feldman sums in our DFT code (100 atoms): 401 s on 16 vCPUs (AMD EPYC)."]}